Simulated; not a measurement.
{"formula": "LaPdAuSn", "space_group": "P6_3mc", "property": "Bader charges", "method": {"name": "r²SCAN, with Bader's analysis of the density", "program": "our DFT code", "known_error": "In our tests on over 100 crystals, our DFT code's and VASP's mean charges of an element differed by 0.01 e in the median, and by about 0.3 e at most, in perchlorates, where our DFT code's match a calculation with all the electrons."}, "notes": ["A Bader charge is not an oxidation state: in a salt it's usually smaller, and in an alloy it also counts how the atoms share the space.", "Our own script averages the atoms' charges, and gives any maximum of the density on a bond between two like atoms of a non-metal or metalloid to those atoms.", "Electrons between the atoms, as in an electride, count as an atom's unless the density has a maximum there.", "The values leave out spin–orbit coupling."], "values": {"mean_charges_e": {"La": 1.64, "Pd": -0.75, "Au": -1.0, "Sn": 0.11}, "mean_basin_volumes_Å3": {"La": 21.4, "Pd": 21.4, "Au": 25.2, "Sn": 24.2}}, "structure": {"cell": {"a": 4.709, "c": 9.591}, "sites": [["La", "2b", "1/3", "2/3", 0], ["Pd", "2b", "1/3", "2/3", 0.3363], ["Au", "2b", "1/3", "2/3", 0.663], ["Sn", "2a", 0, 0, 0.2659]], "relaxed_in": "r²SCAN", "starting_structure": "a calculated one from the Open Quantum Materials Database"}, "ground_state": {"method": "r²SCAN", "program": "our DFT code", "energy_above_hull_meV_per_atom": 65, "magnetic_order": "none"}, "run_times": {"this_property": ["Our DFT code, r²SCAN single point with Bader charges (8 atoms, 726 k-points): 46 s on 4 vCPUs (Intel Xeon)."]}}